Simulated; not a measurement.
{"formula": "Ta4NiP", "space_group": "P4/mcc", "property": "phonon-limited electrical resistivity", "method": {"name": "Harmonic phonons and their coupling to the electrons by linear response in r²SCAN, without spin–orbit coupling, and then the Boltzmann equation, whose result our own script scales to the converged plasma energy", "program": "dft", "known_error": "In our tests it gave 0.35 to 1.6 times the measured resistivities of 37 compounds, and typically 0.85 times."}, "notes": ["The mesh of phonons stands for a supercell 12 Å wide. The electrons' smearing of 0.4 eV, with which the phonons were calculated, can hide a weak charge-density wave. For the sums over the Fermi surface, the phonons and their coupling were interpolated onto a much denser mesh.", "The resistivity that is given without an axis is the inverse of the conductivity's mean over directions, the mean free path is a mean too, and the plasma energy a root mean square.", "Spin–orbit coupling is left out, which may matter with Ta.", "In our tests on 20 superconductors, λ in r²SCAN was typically 1.5 times the value inferred from experiment.", "The remaining notes are on the crystal's structure and ground state.", "A real form can lie above another if it is made at high pressure or temperature. DFT can also misrank two forms, as r²SCAN puts rutile above anatase, and hcp Co above bcc."], "caution": "Some of these results are doubtful; see the notes after them.", "values": {"resistivity_300K_microohm_cm": 58, "resistivity_by_axis_300K_microohm_cm": {"a": 79, "c": 38}, "resistivity_rise_300K_percent_per_K": 0.37, "resistivity_77K_microohm_cm": 9.2, "resistivity_of_8nm_wire_along_best_of_three_axes_300K_microohm_cm": 46, "current_weighted_mean_free_path_300K_nm": 3.0, "drude_lifetime_300K_fs": 8.2, "electronic_thermal_conductivity_by_wiedemann_franz_300K_W_per_m_K": 13, "plasma_energy_eV": 3.2, "plasma_energy_by_axis_eV": {"a": 2.6, "c": 4.1}, "root_mean_square_fermi_speed_1e6_m_per_s": 0.31, "states_of_both_spins_at_fermi_level_per_eV_per_atom": 0.63, "electron_phonon_coupling_lambda": 0.49, "transport_electron_phonon_coupling": 0.54, "phonon_energy_below_which_half_of_the_transport_coupling_lies_meV": 15, "phonon_energy_below_which_half_of_the_resistivity_at_77K_lies_meV": 14}, "structure": {"cell": {"a": 6.13, "c": 4.923}, "sites": [["Ta", "8m", 0.1612, 0.3365, 0], ["Ni", "2a", 0, 0, 0.25], ["P", "2c", 0.5, 0.5, 0.25]], "relaxed_in": "r²SCAN", "starting_structure": "a calculated one from the Materials Project"}, "ground_state": {"method": "r²SCAN", "program": "dft", "energy_above_hull_meV_per_atom": 129, "magnetic_order": "none"}, "notes_on_the_results": {"notes": ["In μΩ cm, the resistivity is 1207 times the transport coupling, λ_tr, over the square of the plasma energy in eV, times 0.95 for how fully 300 K excites the phonons, and times 0.98 for the rest: the current favours the states that scatter least, and the bands change within kT of the Fermi level. The rise with temperature and the value at 77 K are by Ziman's formula, which at 77 K lay 10 to 80% above the full Boltzmann equation in our tests.", "The mean free path is so short that a real crystal's resistivity would begin to saturate, below the value given. The wire is a square one along c, the best of three directions at right angles, whose walls scatter every electron diffusely. Wires in other directions may differ: in our two tests on cubic metals, they gave up to 7% more in NiAl, and about twice as much in ReO₃.", "The mean free path isn't scaled to the converged plasma energy, and its convergence with the mesh for the Fermi surface wasn't checked. With an eighth of the points on the mesh for the Fermi surface, the resistivity comes out within 1%, and the wire's differs by 1%. The full mesh's density of states is within 3% of the converged one. The phonons' own mesh wasn't refined. At q = (0.5, 0, 0) and q = (0.5, 0, 0.5) in the reciprocal axes of the cell that is given, where a distortion would double the primitive cell, the phonons are merely interpolated, so an instability there could be missed.", "The remaining notes are on the crystal's structure and ground state.", "The crystal lies 129 meV per atom above another structure of this formula, one from our own calculations in space group P4/nbm."]}, "run_times": {"this_property": ["r²SCAN single point, 2 runs (12 atoms): 10 s (48 k-points) and 15 s (448 k-points) on 4 vCPUs (Intel Xeon).", "r²SCAN relaxation (12 atoms, 200 k-points, 4 steps): 5 s on 16 vCPUs (AMD EPYC).", "r²SCAN DFPT electron–phonon coupling with its ground state, Boltzmann resistivity and Eliashberg equations (12 atoms, 216 k-points, 8-point q-mesh, 4,096-point fine k- and q-mesh): 69 min on 60 vCPUs (Intel Xeon).", "Together these used 69 vCPU-hours."]}}